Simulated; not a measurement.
{"formula": "Mn", "space_group": "P4_132", "property": "relaxed structure and formation energy", "method": {"name": "r²SCAN", "program": "dft", "known_error": "On elements in our tests, it missed measured volumes by 1.5% on average. Its competing phases and elements may have used one too. Put on one zero, their energies agreed within 0.13 meV per atom in nine of ten, but about one magnetic run in fifty ended in another state."}, "notes": ["A learned potential took the relaxation's first steps, and DFT finished it. No distortion of lower symmetry was looked for, except any that an order of spins or orbitals brings, so the crystal may be unstable against one.", "The hull is built from a list of measured and predicted phases of these elements, in the same method. Most of those were relaxed by a learned potential and then loosely by DFT, which in a few left the potential's cell as it was.", "In our tests the cohesive energies of 22 transition metals missed by 0.4 eV per atom on average, and a compound carries its elements' errors in proportion.", "The states at the Fermi level are averaged over about 0.1 eV.", "A label such as Mn1 counts that element's sites, in the structure's order.", "A real form can lie above another if it is made at high pressure or temperature. DFT can also misrank two forms, as r²SCAN puts rutile above anatase, and hcp Co above bcc.", "r²SCAN can give a metal moments that are too large, or that the real one lacks, and can choose the wrong order.", "r²SCAN's large moments on Mn made several metals' volumes over 5% too large in our tests."], "caution": "Some of these results are doubtful; see the notes after them.", "values": {"formation_energy_eV_per_atom": 0.02, "energy_above_hull_meV_per_atom": 21, "cohesive_energy_eV_per_atom": 3.21, "band_gap_eV": 0.0, "states_at_fermi_level_per_eV_per_atom": 0.32, "unenhanced_sommerfeld_coefficient_mJ_per_K2_per_mol_of_atoms": 0.77, "density_g_per_cm3": 6.39, "volume_Å3_per_atom": 14.28, "magnetic_order": "antiferromagnetic", "kind_of_order_is_decided_in_this_method": true, "net_moment_μB_per_formula_unit": 0.0, "dimensions_of_bonding": 3, "is_polar": false, "nearest_neighbours_Å": {"Mn–Mn": 2.48}, "neighbours": {"Mn1": "12 Mn at 2.48 to 2.78 Å [distorted icosahedron]", "Mn2": "12 Mn at 2.68 to 2.86 Å"}}, "measured": ["Measured at an unlisted temperature: a = 6.315 Å (Shoemaker et al., Acta Crystallographica B, 1978; COD 9011197). The relaxed volume is 13.4% larger. In the measured cell, the relaxed fractional coordinates put every atom within 0.05 Å of its measured place.", "Measurements find no magnetic order (quoted by Kaps et al., arXiv:cond-mat/0004493, 2000).", "The measured heat capacity is 26.78 ± 0.8 J/(K·mol of atoms), at 298.15 K, from a critical evaluation of measurements (assessed by Desai, Journal of Physical and Chemical Reference Data, 1987).", "The measured standard entropy is 34.91 J/(K·mol of atoms), at 298.15 K, by integrating assessed heat capacities (assessed by Desai, Journal of Physical and Chemical Reference Data, 1987).", "The measured linear thermal expansion is 25.4 × 10⁻⁶/K, at 293 K, on a quenched sample (assessed by Corruccini and Gniewek, NBS Monograph 29, 1961).", "The measured Sommerfeld coefficient is 70 mJ/K² per mole of formula units (quoted by Kaps et al., arXiv:cond-mat/0004493, 2000).", "Measured on Mn (phase not stated): Sommerfeld coefficient 13.8 mJ/(K²·mol of atoms) (2 to 4 K).", "Measured on Mn (α, I-43m): Sommerfeld coefficient 13.8 mJ/(K²·mol of atoms).", "Measured: band gap 0 eV (β, metallic, no gap).", "Measured on Mn (I-43m): cohesive energy 285 kJ/mol (heat of atomization).", "Measured on Mn (I-43m): cohesive energy 280.7 kJ/mol (298 K).", "Measured on Mn (I-43m): cohesive energy 279 kJ/mol.", "Measured: density 7.29 g/cm³ (beta, 293 K).", "Measured: density 7.26 g/cm³ (β, 293 K).", "Measured: formation enthalpy 2 kJ/mol (β, 298 K).", "Measured: volume 12.59 Å³/atom (diffraction)."], "structure": {"cell": {"a": 6.586}, "sites": [["Mn", "8c", 0.0594, 0.0594, 0.0594], ["Mn", "12d", 0.125, 0.1975, 0.4475]], "relaxed_in": "r²SCAN", "before_relaxation": {"source": "a measured one from the Crystallography Open Database", "space_group": "P4_132", "cell": {"a": 6.315}, "sites": [["Mn", "8c", 0.0636, 0.0636, 0.0636], ["Mn", "12d", 0.125, 0.2022, 0.4522]]}}, "notes_on_the_results": {"notes": ["Its volume ends 13% larger than in the measured structure from which it began, which is beyond the usual error.", "The formation energy is relative to antiferromagnetic δ-Mn (lower in r²SCAN than its usual form).", "The crystal lies 21 meV per atom above another structure of this formula, in space group Im-3m. That structure has a formation energy of 0.000 eV per atom and 15.0 Å³ per atom, and is listed with 1 atom in its primitive cell. On its own mesh of k-points, that structure's gap is zero in r²SCAN.", "The relaxed crystal is itself among the listed phases, one from the Materials Project, and the Materials Project or the COD lists a sample in its space group.", "A non-collinear magnetic order, of which none was calculated, is likely to be lower.", "In its magnetic order, a distortion strains the crystal by up to 0.9% and shifts atoms by up to 0.04 Å, which is averaged out in the structure that is given."]}, "run_times": {"relaxation_and_ground_state": ["r²SCAN single point (20 atoms, 54 k-points, spin-polarised): 97 s on 4 vCPUs (AMD EPYC).", "r²SCAN relaxation, 6 runs (20 atoms, spin-polarised): from 25 s (128 k-points, 5 steps) to 3.4 min (128 k-points, 8 steps) on 16 vCPUs, summing to 7.8 min.", "r²SCAN single point, 5 runs (20 atoms, 108 k-points, spin-polarised, light settings): 23 to 40 s each on 4 vCPUs (AMD EPYC), summing to 2.5 min.", "r²SCAN single point, 12 runs (20 atoms, spin-polarised): from 16 s (108 k-points, light settings) to 1.7 min (320 k-points) on 16 vCPUs (AMD EPYC), summing to 7.8 min.", "r²SCAN single point with band energies (20 atoms, 320 k-points, bands at 150 k-points, spin-polarised): 2.1 min on 16 vCPUs (AMD EPYC).", "Together these used 5.0 vCPU-hours."]}}